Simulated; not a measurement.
{"formula": "OsP4", "space_group": "P2_1/c", "property": "elastic stiffness", "method": {"name": "r²SCAN, from the stresses under strains of about 1% with the atoms relaxed, at 0 K", "program": "dft", "known_error": "In our tests of r²SCAN on semiconductors and insulators without moments, the bulk modulus was typically 6% from the measured one (167 crystals), and the shear modulus 4%, mostly too high (57)."}, "notes": ["The constants are the independent ones, in Voigt's notation, with x along a and y in the plane of a and b.", "The first three moduli are a polycrystal's, as Hill's means of Reuss's and Voigt's bounds, and they give the sound speeds and the Debye temperature. The hydrostatic bulk modulus is a single crystal's, in the limit of zero pressure. The minimum conductivity is Cahill's estimate of what vibrations alone would carry in the same solid fully disordered, at high temperature, and isn't the crystal's.", "An elastically stable crystal can still have unstable vibrations.", "The values leave out spin–orbit coupling."], "caution": "The crystal's structure or ground state is in some doubt; see the notes after the results.", "structure": {"cell": {"a": 4.708, "b": 4.694, "c": 7.122, "beta": 99.64}, "sites": [["Os", "2a", 0, 0, 0], ["P", "4e", 0.2162, 0.19, 0.7486], ["P", "4e", 0.378, 0.6516, 0.0891]], "relaxed_in": "r²SCAN", "starting_structure": "a calculated one from the Materials Project"}, "values": {"bulk_modulus_GPa": 177, "shear_modulus_GPa": 125, "young_modulus_GPa": 303, "poisson_ratio": 0.21, "elastically_stable": true, "elastic_constants_GPa": {"C11": 292, "C12": 107, "C13": 118, "C22": 302, "C23": 112, "C33": 325, "C44": 152, "C55": 148, "C66": 155, "C15": 6.2, "C25": 20.1, "C35": -27.2, "C46": 31.3}, "density_g_per_cm3": 6.72, "hydrostatic_bulk_modulus_GPa": 177, "bulk_modulus_bounds_GPa": [177, 177], "shear_modulus_bounds_GPa": [120, 130], "universal_anisotropy_index": 0.42, "bulk_over_shear_modulus": 1.42, "young_moduli_along_x_y_z_GPa": [232, 242, 251], "linear_compressibilities_along_x_y_z_per_TPa": [2.03, 1.98, 1.65], "longitudinal_sound_speed_km_per_s": 7.15, "transverse_sound_speed_km_per_s": 4.31, "mean_sound_speed_km_per_s": 4.76, "debye_temperature_K": 569, "minimum_lattice_thermal_conductivity_W_per_m_K": 1.4}, "measured": ["Measured: density 6.78 g/cm³ (r (CdP4 type), 298 K, X-ray density)."], "ground_state": {"method": "r²SCAN", "program": "dft", "energy_above_hull_meV_per_atom": 17, "magnetic_order": "none"}, "notes_on_the_results": {"notes": ["The remaining notes are on the crystal's structure and ground state.", "The crystal lies 17 meV per atom above another structure of this formula, one from the Materials Project in space group P-1.", "At its size, the gap in r²SCAN is typically 20 to 40% too narrow, by our tests, and can be under half the real one."]}, "run_times": {"this_property": ["r²SCAN relaxation in a fixed cell for the elastic constants, 8 runs (10 atoms, 350 k-points, 4 steps): 11 to 19 s each on 16 vCPUs (AMD EPYC), summing to 2.1 min."]}}